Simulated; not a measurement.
{"material": "amorphous Ga₀.₉Sc₀.₁O₁.₅ on 4H-SiC", "family": "amorphous insulators on GaN and silicon carbide", "design": {"channel": "4H-SiC", "host": "Ga", "guest": "Sc", "share": 0.1, "nitrogen": 0}, "what": "one periodic stack of amorphous Ga₀.₉Sc₀.₁O₁.₅ and 4H-SiC(0001), with two interfaces", "formula": "Ga41Sc5C120H24O81Si120", "method": "Quenched from the melt with the learned potential PET-MAD, and partly relaxed in r²SCAN with the channel's inner planes held. The barriers use this stack's line-up, HSE06 edges for the channel, and dielectric-dependent PBE0 edges for the vibrating glass. The channel is two mirrored halves, whose backs are capped with hydrogen and face each other across a gap.", "check_against_measurements": {"summary": "Barriers for holes were compared with 18 photoemission values from three groups, mostly of simple oxides on GaN. A change of insulator within one group's values was 0.63 eV off, against 1.03 eV for predicting no change, but among the metal oxides alone it was hardly better than predicting no change. Barriers for electrons failed the same check (1.6 eV off, no better than no change), and oxynitrides, the interface's own dipole and the other properties are unchecked.", "properties": {"barrier for holes": {"bar": "missed, with an error in a change of 0.63 eV, where 0.5 was allowed and predicting no change gives 1.03", "least_change_taken_as_resolved": "0.65 eV"}}, "failed": {"barrier for electrons": "an error in a change of 1.63 eV, against a bar of 0.50 and 1.60 for predicting no change"}}, "known_limit": "Against 12 measured cases on GaN and SiC, ten of this method's conduction edges were within about 0.8 eV, as often high as low. MgO's was about 3 eV too low, and that of an oxide of Al and Ti 1.5 eV too high. So a change in the barrier for electrons between insulators was no better than predicting none.", "caveats": ["By our own rule, a cell is partly crystallised if its cations' strongest Bragg peak is over half a perfect crystal's. Glassy ones have 0.15 to 0.4 of it, and some lie between.", "The hybrid's gaps of these glasses can miss those of real films by about 2 eV either way. Silica's is 9.9 eV against a measured 8.9 (Afanas'ev and Stesmans, 2000), and MgO's barriers on GaN are 2.3 eV for holes and 0.1 for electrons, against a measured 1.2 and 2.8 (Supardan and colleagues, 2019)."], "quench_ps": 13.8, "partly_crystallised": false, "strongest_bragg_peak_of_the_cations": 0.426, "barriers_ev": {"electrons": -0.641, "holes": 2.371}, "r2scan_gap_at_one_k_point_ev": 2.255, "largest_force_left_ev_angstrom": 0.098, "structure_from_learned_potential": {"lattice_angstrom": [[9.228, 5.328, 0.0], [-9.228, 5.328, 0.0], [0.0, 0.0, 45.149]], "sites_fractional": [["Si", 0.0027, 0.5034, 0.6065], ["Si", 0.1684, 0.8353, 0.6059], ["Si", 0.0077, 0.0038, 0.6078], ["Si", 0.1734, 0.3407, 0.608], ["Si", 0.3348, 0.6714, 0.6074], ["Si", 0.3363, 0.1721, 0.608], ["Si", 0.5039, 0.5035, 0.6072], ["Si", 0.6693, 0.8402, 0.6075], ["Si", 0.5019, 0.0032, 0.6076], ["Si", 0.67, 0.3358, 0.6066], ["Si", 0.8341, 0.6699, 0.6062], ["Si", 0.8339, 0.1704, 0.6077], ["C", 0.1683, 0.6688, 0.5924], ["C", 0.3355, 0.0044, 0.5937], ["C", 0.1701, 0.1718, 0.5937], ["C", 0.338, 0.5055, 0.5934], ["C", 0.5017, 0.8368, 0.5933], ["C", 0.5026, 0.3361, 0.5933], ["C", 0.6682, 0.6715, 0.5934], ["C", 0.8389, 0.005, 0.5941], ["C", 0.6678, 0.1684, 0.593], ["C", 0.8359, 0.5036, 0.5927], ["C", 0.0015, 0.8356, 0.5928], ["C", 0.003, 0.3359, 0.594], ["Si", 0.1668, 0.6668, 0.551], ["Si", 0.334, 0.0011, 0.5515], ["Si", 0.1671, 0.1676, 0.5516], ["Si", 0.3342, 0.501, 0.5515], ["Si", 0.5002, 0.8337, 0.5515], ["Si", 0.5001, 0.3334, 0.5514], ["Si", 0.6665, 0.6675, 0.5514], ["Si", 0.8345, 0.0011, 0.5518], ["Si", 0.6665, 0.1666, 0.5513], ["Si", 0.8338, 0.5007, 0.5511], ["Si", 0.0, 0.8336, 0.5511], ["Si", 0.0005, 0.3334, 0.5517], ["C", 0.1667, 0.5, 0.5374], ["C", 0.3333, 0.8333, 0.5374], ["C", 0.1667, 1.0, 0.5374], ["C", 0.3333, 0.3333, 0.5374], ["C", 0.5, 0.6667, 0.5374], ["C", 0.5, 0.1667, 0.5374], ["C", 0.6667, 0.5, 0.5374], ["C", 0.8333, 0.8333, 0.5374], ["C", 0.6667, 1.0, 0.5374], ["C", 0.8333, 0.3333, 0.5374], ["C", 0.0, 0.6667, 0.5374], ["C", 0.0, 0.1667, 0.5374], ["Si", 0.1667, 0.5, 0.4954], ["Si", 0.3333, 0.8333, 0.4954], ["Si", 0.1667, 1.0, 0.4954], ["Si", 0.3333, 0.3333, 0.4954], ["Si", 0.5, 0.6667, 0.4954], ["Si", 0.5, 0.1667, 0.4954], ["Si", 0.6667, 0.5, 0.4954], ["Si", 0.8333, 0.8333, 0.4954], ["Si", 0.6667, 1.0, 0.4954], ["Si", 0.8333, 0.3333, 0.4954], ["Si", 0.0, 0.6667, 0.4954], ["Si", 0.0, 0.1667, 0.4954], ["C", 0.1667, 0.6667, 0.4815], ["C", 0.3333, 0.0, 0.4815], ["C", 0.1667, 0.1667, 0.4815], ["C", 0.3333, 0.5, 0.4815], ["C", 0.5, 0.8333, 0.4815], ["C", 0.5, 0.3333, 0.4815], ["C", 0.6667, 0.6667, 0.4815], ["C", 0.8333, 0.0, 0.4815], ["C", 0.6667, 0.1667, 0.4815], ["C", 0.8333, 0.5, 0.4815], ["C", 0.0, 0.8333, 0.4815], ["C", 0.0, 0.3333, 0.4815], ["Si", 0.1667, 0.6667, 0.4397], ["Si", 0.3333, 0.0, 0.4397], ["Si", 0.1667, 0.1667, 0.4397], ["Si", 0.3333, 0.5, 0.4397], ["Si", 0.5, 0.8333, 0.4397], ["Si", 0.5, 0.3333, 0.4397], ["Si", 0.6667, 0.6667, 0.4397], ["Si", 0.8333, 0.0, 0.4397], ["Si", 0.6667, 0.1667, 0.4397], ["Si", 0.8333, 0.5, 0.4397], ["Si", 0.0, 0.8333, 0.4397], ["Si", 0.0, 0.3333, 0.4397], ["C", 1.0, 0.5, 0.4258], ["C", 0.1667, 0.8333, 0.4258], ["C", 0.0, 0.0, 0.4258], ["C", 0.1667, 0.3333, 0.4258], ["C", 0.3333, 0.6667, 0.4258], ["C", 0.3333, 0.1667, 0.4258], ["C", 0.5, 0.5, 0.4258], ["C", 0.6667, 0.8333, 0.4258], ["C", 0.5, 1.0, 0.4258], ["C", 0.6667, 0.3333, 0.4258], ["C", 0.8333, 0.6667, 0.4258], ["C", 0.8333, 0.1667, 0.4258], ["Si", 1.0, 0.5, 0.3839], ["Si", 0.1667, 0.8333, 0.3839], ["Si", 0.0, 0.0, 0.3839], ["Si", 0.1667, 0.3333, 0.3839], ["Si", 0.3333, 0.6667, 0.3839], ["Si", 0.3333, 0.1667, 0.3839], ["Si", 0.5, 0.5, 0.3839], ["Si", 0.6667, 0.8333, 0.3839], ["Si", 0.5, 1.0, 0.3839], ["Si", 0.6667, 0.3333, 0.3839], ["Si", 0.8333, 0.6667, 0.3839], ["Si", 0.8333, 0.1667, 0.3839], ["C", 0.1667, 0.6667, 0.3699], ["C", 0.3333, 0.0, 0.3699], ["C", 0.1667, 0.1667, 0.3699], ["C", 0.3333, 0.5, 0.3699], ["C", 0.5, 0.8333, 0.3699], ["C", 0.5, 0.3333, 0.3699], ["C", 0.6667, 0.6667, 0.3699], ["C", 0.8333, 0.0, 0.3699], ["C", 0.6667, 0.1667, 0.3699], ["C", 0.8333, 0.5, 0.3699], ["C", 0.0, 0.8333, 0.3699], ["C", 0.0, 0.3333, 0.3699], ["H", 0.1667, 0.6667, 0.3462], ["H", 0.3333, 0.0, 0.3462], ["H", 0.1667, 0.1667, 0.3462], ["H", 0.3333, 0.5, 0.3462], ["H", 0.5, 0.8333, 0.3462], ["H", 0.5, 0.3333, 0.3462], ["H", 0.6667, 0.6667, 0.3462], ["H", 0.8333, 0.0, 0.3462], ["H", 0.6667, 0.1667, 0.3462], ["H", 0.8333, 0.5, 0.3462], ["H", 0.0, 0.8333, 0.3462], ["H", 0.0, 0.3333, 0.3462], ["Si", 0.0031, 0.5036, 0.0003], ["Si", 0.1665, 0.8348, 0.9997], ["Si", 0.9973, 0.9995, 0.0013], ["Si", 0.1637, 0.3349, 0.0003], ["Si", 0.3319, 0.6649, 0.9986], ["Si", 0.3277, 0.17, 0.9976], ["Si", 0.4987, 0.501, 1.0], ["Si", 0.6678, 0.837, 0.0001], ["Si", 0.4976, 0.0004, 0.9987], ["Si", 0.6639, 0.3339, 0.9998], ["Si", 0.8317, 0.6677, 0.0008], ["Si", 0.8319, 0.1709, 0.0013], ["C", 0.168, 0.6689, 0.0137], ["C", 0.3323, 0.0036, 0.0126], ["C", 0.1628, 0.1675, 0.0138], ["C", 0.3316, 0.4997, 0.0139], ["C", 0.4988, 0.8333, 0.0128], ["C", 0.4973, 0.3333, 0.0131], ["C", 0.6661, 0.6691, 0.0141], ["C", 0.8321, 0.0033, 0.014], ["C", 0.664, 0.167, 0.0139], ["C", 0.8335, 0.5016, 0.0135], ["C", 0.9988, 0.8335, 0.0144], ["C", 0.9987, 0.3357, 0.0146], ["Si", 0.1671, 0.6671, 0.0555], ["Si", 0.3334, 0.0011, 0.0549], ["Si", 0.1665, 0.167, 0.0556], ["Si", 0.333, 0.5, 0.0556], ["Si", 0.4995, 0.8331, 0.0552], ["Si", 0.4991, 0.3328, 0.0552], ["Si", 0.6664, 0.667, 0.0558], ["Si", 0.833, 0.0006, 0.056], ["Si", 0.6658, 0.1666, 0.0557], ["Si", 0.8335, 0.5003, 0.0556], ["Si", 0.0, 0.8332, 0.056], ["Si", 0.9999, 0.3338, 0.0561], ["C", 0.1667, 0.5, 0.0696], ["C", 0.3333, 0.8333, 0.0696], ["C", 0.1667, 1.0, 0.0696], ["C", 0.3333, 0.3333, 0.0696], ["C", 0.5, 0.6667, 0.0696], ["C", 0.5, 0.1667, 0.0696], ["C", 0.6667, 0.5, 0.0696], ["C", 0.8333, 0.8333, 0.0696], ["C", 0.6667, 1.0, 0.0696], ["C", 0.8333, 0.3333, 0.0696], ["C", 0.0, 0.6667, 0.0696], ["C", 0.0, 0.1667, 0.0696], ["Si", 0.1667, 0.5, 0.1115], ["Si", 0.3333, 0.8333, 0.1115], ["Si", 0.1667, 1.0, 0.1115], ["Si", 0.3333, 0.3333, 0.1115], ["Si", 0.5, 0.6667, 0.1115], ["Si", 0.5, 0.1667, 0.1115], ["Si", 0.6667, 0.5, 0.1115], ["Si", 0.8333, 0.8333, 0.1115], ["Si", 0.6667, 1.0, 0.1115], ["Si", 0.8333, 0.3333, 0.1115], ["Si", 0.0, 0.6667, 0.1115], ["Si", 0.0, 0.1667, 0.1115], ["C", 0.1667, 0.6667, 0.1255], ["C", 0.3333, 0.0, 0.1255], ["C", 0.1667, 0.1667, 0.1255], ["C", 0.3333, 0.5, 0.1255], ["C", 0.5, 0.8333, 0.1255], ["C", 0.5, 0.3333, 0.1255], ["C", 0.6667, 0.6667, 0.1255], ["C", 0.8333, 0.0, 0.1255], ["C", 0.6667, 0.1667, 0.1255], ["C", 0.8333, 0.5, 0.1255], ["C", 0.0, 0.8333, 0.1255], ["C", 0.0, 0.3333, 0.1255], ["Si", 0.1667, 0.6667, 0.1673], ["Si", 0.3333, 0.0, 0.1673], ["Si", 0.1667, 0.1667, 0.1673], ["Si", 0.3333, 0.5, 0.1673], ["Si", 0.5, 0.8333, 0.1673], ["Si", 0.5, 0.3333, 0.1673], ["Si", 0.6667, 0.6667, 0.1673], ["Si", 0.8333, 0.0, 0.1673], ["Si", 0.6667, 0.1667, 0.1673], ["Si", 0.8333, 0.5, 0.1673], ["Si", 0.0, 0.8333, 0.1673], ["Si", 0.0, 0.3333, 0.1673], ["C", 1.0, 0.5, 0.1811], ["C", 0.1667, 0.8333, 0.1811], ["C", 0.0, 0.0, 0.1811], ["C", 0.1667, 0.3333, 0.1811], ["C", 0.3333, 0.6667, 0.1811], ["C", 0.3333, 0.1667, 0.1811], ["C", 0.5, 0.5, 0.1811], ["C", 0.6667, 0.8333, 0.1811], ["C", 0.5, 1.0, 0.1811], ["C", 0.6667, 0.3333, 0.1811], ["C", 0.8333, 0.6667, 0.1811], ["C", 0.8333, 0.1667, 0.1811], ["Si", 1.0, 0.5, 0.2231], ["Si", 0.1667, 0.8333, 0.2231], ["Si", 0.0, 0.0, 0.2231], ["Si", 0.1667, 0.3333, 0.2231], ["Si", 0.3333, 0.6667, 0.2231], ["Si", 0.3333, 0.1667, 0.2231], ["Si", 0.5, 0.5, 0.2231], ["Si", 0.6667, 0.8333, 0.2231], ["Si", 0.5, 1.0, 0.2231], ["Si", 0.6667, 0.3333, 0.2231], ["Si", 0.8333, 0.6667, 0.2231], ["Si", 0.8333, 0.1667, 0.2231], ["C", 0.1667, 0.6667, 0.237], ["C", 0.3333, 0.0, 0.237], ["C", 0.1667, 0.1667, 0.237], ["C", 0.3333, 0.5, 0.237], ["C", 0.5, 0.8333, 0.237], ["C", 0.5, 0.3333, 0.237], ["C", 0.6667, 0.6667, 0.237], ["C", 0.8333, 0.0, 0.237], ["C", 0.6667, 0.1667, 0.237], ["C", 0.8333, 0.5, 0.237], ["C", 0.0, 0.8333, 0.237], ["C", 0.0, 0.3333, 0.237], ["H", 0.1667, 0.6667, 0.2607], ["H", 0.3333, 0.0, 0.2607], ["H", 0.1667, 0.1667, 0.2607], ["H", 0.3333, 0.5, 0.2607], ["H", 0.5, 0.8333, 0.2607], ["H", 0.5, 0.3333, 0.2607], ["H", 0.6667, 0.6667, 0.2607], ["H", 0.8333, 0.0, 0.2607], ["H", 0.6667, 0.1667, 0.2607], ["H", 0.8333, 0.5, 0.2607], ["H", 0.0, 0.8333, 0.2607], ["H", 0.0, 0.3333, 0.2607], ["O", 0.154, 0.8529, 0.8059], ["Ga", 0.2077, 0.2307, 0.9357], ["Ga", 0.5241, 0.2176, 0.7879], ["Sc", 0.9526, 0.1834, 0.8364], ["Ga", 0.6151, 0.8172, 0.8925], ["O", 0.973, 0.0024, 0.8543], ["O", 0.5739, 0.5375, 0.8226], ["O", 0.6977, 0.3807, 0.7962], ["O", 0.3555, 0.8783, 0.7526], ["O", 0.0043, 0.5037, 0.6431], ["O", 0.0038, 0.1266, 0.9172], ["O", 0.358, 0.2266, 0.7943], ["O", 0.1816, 0.2736, 0.8472], ["Ga", 0.8289, 0.7343, 0.7283], ["Ga", 0.8272, 0.3628, 0.8224], ["O", 0.9365, 0.3537, 0.8558], ["Ga", 0.6731, 0.0207, 0.6712], ["O", 0.7005, 0.0028, 0.9126], ["Ga", 0.4016, 0.1703, 0.8831], ["Ga", 0.1943, 0.0379, 0.6713], ["O", 0.3094, 0.1799, 0.9622], ["Ga", 0.5064, 0.9672, 0.9252], ["O", 0.3413, 0.5187, 0.6917], ["O", 0.3257, 0.6562, 0.9628], ["O", 0.2718, 0.949, 0.6931], ["O", 0.6836, 0.6991, 0.6971], ["O", 0.1543, 0.8303, 0.9638], ["Ga", 0.8358, 0.3547, 0.9471], ["O", 0.6872, 0.036, 0.7532], ["O", 0.7023, 0.1845, 0.6943], ["Ga", 0.0036, 0.685, 0.8275], ["Ga", 0.3297, 0.9387, 0.8243], ["Ga", 0.5334, 0.3892, 0.7318], ["O", 0.8298, 0.6781, 0.9633], ["O", 0.5119, 0.4964, 0.6436], ["Sc", 0.7202, 0.2051, 0.8807], ["O", 0.5012, 0.9968, 0.644], ["O", 0.3548, 0.5801, 0.8577], ["O", 0.9864, 0.7189, 0.7535], ["Ga", 0.9795, 0.5184, 0.8806], ["Ga", 0.2141, 0.2482, 0.7697], ["O", 0.983, 0.9854, 0.9645], ["Ga", 0.6663, 0.4846, 0.6663], ["O", 0.5176, 0.1118, 0.9006], ["O", 0.8465, 0.5597, 0.8552], ["O", 0.6751, 0.3368, 0.964], ["Ga", 0.2065, 0.5122, 0.9374], ["Ga", 0.318, 0.5291, 0.7506], ["Ga", 0.2917, 0.7046, 0.8745], ["O", 0.5481, 0.2317, 0.7464], ["O", 0.8185, 0.1748, 0.6439], ["O", 0.148, 0.5736, 0.9042], ["O", 0.1566, 0.3388, 0.9637], ["Sc", 0.1834, 0.7592, 0.7319], ["O", 0.6499, 0.2857, 0.8491], ["O", 0.4983, 0.0001, 0.9631], ["O", 0.1679, 0.8335, 0.6421], ["Ga", 0.3428, 0.8512, 0.6691], ["Ga", 0.8438, 0.3391, 0.6708], ["O", 0.911, 0.2629, 0.799], ["O", 0.0866, 0.0795, 0.7935], ["Ga", 0.3156, 0.4046, 0.8747], ["O", 0.8281, 0.6699, 0.6431], ["O", 0.1835, 0.1886, 0.6916], ["O", 0.4148, 0.8645, 0.8481], ["O", 0.5094, 0.7857, 0.8], ["Ga", 0.8436, 0.0307, 0.9419], ["O", 0.5075, 0.0487, 0.8038], ["Ga", 0.2253, 0.1536, 0.8259], ["Ga", 0.6559, 0.6625, 0.9455], ["Ga", 0.7025, 0.2042, 0.7345], ["Ga", 0.822, 0.8602, 0.8327], ["O", 0.6825, 0.3445, 0.6426], ["O", 0.0229, 0.2016, 0.7462], ["O", 0.2118, 0.4135, 0.7841], ["O", 0.8435, 0.025, 0.6919], ["O", 0.7056, 0.5491, 0.7452], ["O", 0.1205, 0.6835, 0.8579], ["Ga", 0.5092, 0.8622, 0.7618], ["Ga", 0.6405, 0.458, 0.8494], ["O", 0.7401, 0.0824, 0.8514], ["Sc", 0.0023, 0.6755, 0.6708], ["O", 0.2749, 0.4066, 0.9141], ["O", 0.2361, 0.1299, 0.903], ["O", 0.1957, 0.3634, 0.6441], ["O", 0.9809, 0.832, 0.9071], ["Ga", 0.4927, 0.646, 0.8278], ["O", 0.4708, 0.3661, 0.8744], ["O", 0.6886, 0.8457, 0.963], ["O", 0.8401, 0.3788, 0.9079], ["O", 0.6451, 0.8022, 0.8517], ["O", 0.0219, 0.9936, 0.6443], ["O", 0.304, 0.0679, 0.8486], ["O", 0.7985, 0.9847, 0.8067], ["O", 0.3227, 0.6762, 0.6435], ["Ga", 0.509, 0.695, 0.7001], ["O", 0.6802, 0.8585, 0.6436], ["O", 0.0073, 0.4939, 0.9636], ["O", 0.3309, 0.1808, 0.6445], ["O", 0.6585, 0.688, 0.9069], ["O", 0.8645, 0.3746, 0.7479], ["O", 0.0164, 0.3555, 0.6889], ["O", 0.9659, 0.8093, 0.6964], ["Ga", 0.0055, 0.8307, 0.9457], ["O", 0.8338, 0.1775, 0.9638], ["Ga", 0.861, 0.0488, 0.7676], ["Ga", 0.032, 0.4058, 0.7708], ["Ga", 0.8348, 0.5153, 0.7677], ["Sc", 0.8387, 0.8596, 0.67], ["O", 0.8821, 0.892, 0.7544], ["Ga", 0.0145, 0.1909, 0.703], ["Ga", 0.3433, 0.356, 0.6712], ["O", 0.9693, 0.5354, 0.7998], ["O", 0.8837, 0.7571, 0.8114], ["O", 0.5106, 0.3769, 0.6918], ["O", 0.8275, 0.4977, 0.6873], ["O", 0.4889, 0.6959, 0.742], ["O", 0.5082, 0.862, 0.6902], ["Ga", 0.6012, 0.9533, 0.8257], ["Ga", 0.0434, 0.0095, 0.8919], ["O", 0.4357, 0.7945, 0.9045], ["Ga", 0.0128, 0.873, 0.7812], ["Ga", 0.182, 0.5129, 0.6703], ["O", 0.178, 0.6732, 0.6895], ["O", 0.3591, 0.3759, 0.7432], ["O", 0.5086, 0.5134, 0.9641], ["O", 0.1649, 0.5638, 0.7464]]}, "structure_after_r2scan": {"lattice_angstrom": [[9.228, 5.328, 0.0], [-9.228, 5.328, 0.0], [0.0, 0.0, 45.149]], "sites_fractional": [["Si", 0.001, 0.4991, 0.6064], ["Si", 0.1664, 0.8316, 0.6058], ["Si", 0.0053, 0.9994, 0.6076], ["Si", 0.1713, 0.3364, 0.6076], ["Si", 0.333, 0.6672, 0.6073], ["Si", 0.3345, 0.168, 0.6076], ["Si", 0.5018, 0.4995, 0.6073], ["Si", 0.6678, 0.836, 0.6073], ["Si", 0.5001, 0.9989, 0.6077], ["Si", 0.6683, 0.3324, 0.6067], ["Si", 0.8328, 0.6659, 0.606], ["Si", 0.8318, 0.1664, 0.6076], ["C", 0.1668, 0.6656, 0.5925], ["C", 0.3341, 0.0007, 0.5938], ["C", 0.1683, 0.168, 0.5937], ["C", 0.3363, 0.502, 0.5934], ["C", 0.5004, 0.8333, 0.5934], ["C", 0.5011, 0.3329, 0.5933], ["C", 0.6668, 0.6678, 0.5935], ["C", 0.8372, 0.0016, 0.5941], ["C", 0.6658, 0.1652, 0.5932], ["C", 0.8346, 0.5, 0.5928], ["C", 0.0, 0.8322, 0.5927], ["C", 0.0012, 0.3322, 0.594], ["Si", 0.1665, 0.6663, 0.551], ["Si", 0.3338, 0.0005, 0.5515], ["Si", 0.1667, 0.1669, 0.5516], ["Si", 0.3341, 0.5006, 0.5515], ["Si", 0.4999, 0.8331, 0.5515], ["Si", 0.4999, 0.3329, 0.5514], ["Si", 0.6662, 0.6668, 0.5514], ["Si", 0.8344, 0.0006, 0.5517], ["Si", 0.6661, 0.1661, 0.5514], ["Si", 0.8337, 0.5001, 0.5511], ["Si", 0.9997, 0.833, 0.551], ["Si", 0.0002, 0.3327, 0.5516], ["C", 0.1667, 0.5, 0.5374], ["C", 0.3333, 0.8333, 0.5374], ["C", 0.1667, 1.0, 0.5374], ["C", 0.3333, 0.3333, 0.5374], ["C", 0.5, 0.6667, 0.5374], ["C", 0.5, 0.1667, 0.5374], ["C", 0.6667, 0.5, 0.5374], ["C", 0.8333, 0.8333, 0.5374], ["C", 0.6667, 1.0, 0.5374], ["C", 0.8333, 0.3333, 0.5374], ["C", 0.0, 0.6667, 0.5374], ["C", 0.0, 0.1667, 0.5374], ["Si", 0.1667, 0.5, 0.4954], ["Si", 0.3333, 0.8333, 0.4954], ["Si", 0.1667, 1.0, 0.4954], ["Si", 0.3333, 0.3333, 0.4954], ["Si", 0.5, 0.6667, 0.4954], ["Si", 0.5, 0.1667, 0.4954], ["Si", 0.6667, 0.5, 0.4954], ["Si", 0.8333, 0.8333, 0.4954], ["Si", 0.6667, 1.0, 0.4954], ["Si", 0.8333, 0.3333, 0.4954], ["Si", 0.0, 0.6667, 0.4954], ["Si", 0.0, 0.1667, 0.4954], ["C", 0.1667, 0.6667, 0.4815], ["C", 0.3333, 0.0, 0.4815], ["C", 0.1667, 0.1667, 0.4815], ["C", 0.3333, 0.5, 0.4815], ["C", 0.5, 0.8333, 0.4815], ["C", 0.5, 0.3333, 0.4815], ["C", 0.6667, 0.6667, 0.4815], ["C", 0.8333, 0.0, 0.4815], ["C", 0.6667, 0.1667, 0.4815], ["C", 0.8333, 0.5, 0.4815], ["C", 0.0, 0.8333, 0.4815], ["C", 0.0, 0.3333, 0.4815], ["Si", 0.1667, 0.6667, 0.4397], ["Si", 0.3333, 0.0, 0.4397], ["Si", 0.1667, 0.1667, 0.4397], ["Si", 0.3333, 0.5, 0.4397], ["Si", 0.5, 0.8333, 0.4397], ["Si", 0.5, 0.3333, 0.4397], ["Si", 0.6667, 0.6667, 0.4397], ["Si", 0.8333, 0.0, 0.4397], ["Si", 0.6667, 0.1667, 0.4397], ["Si", 0.8333, 0.5, 0.4397], ["Si", 0.0, 0.8333, 0.4397], ["Si", 0.0, 0.3333, 0.4397], ["C", 1.0, 0.5, 0.4258], ["C", 0.1667, 0.8333, 0.4258], ["C", 0.0, 0.0, 0.4258], ["C", 0.1667, 0.3333, 0.4258], ["C", 0.3333, 0.6667, 0.4258], ["C", 0.3333, 0.1667, 0.4258], ["C", 0.5, 0.5, 0.4258], ["C", 0.6667, 0.8333, 0.4258], ["C", 0.5, 1.0, 0.4258], ["C", 0.6667, 0.3333, 0.4258], ["C", 0.8333, 0.6667, 0.4258], ["C", 0.8333, 0.1667, 0.4258], ["Si", 1.0, 0.5, 0.3839], ["Si", 0.1667, 0.8333, 0.3839], ["Si", 0.0, 0.0, 0.3839], ["Si", 0.1667, 0.3333, 0.3839], ["Si", 0.3333, 0.6667, 0.3839], ["Si", 0.3333, 0.1667, 0.3839], ["Si", 0.5, 0.5, 0.3839], ["Si", 0.6667, 0.8333, 0.3839], ["Si", 0.5, 1.0, 0.3839], ["Si", 0.6667, 0.3333, 0.3839], ["Si", 0.8333, 0.6667, 0.3839], ["Si", 0.8333, 0.1667, 0.3839], ["C", 0.1667, 0.6667, 0.3699], ["C", 0.3333, 0.0, 0.3699], ["C", 0.1667, 0.1667, 0.3699], ["C", 0.3333, 0.5, 0.3699], ["C", 0.5, 0.8333, 0.3699], ["C", 0.5, 0.3333, 0.3699], ["C", 0.6667, 0.6667, 0.3699], ["C", 0.8333, 0.0, 0.3699], ["C", 0.6667, 0.1667, 0.3699], ["C", 0.8333, 0.5, 0.3699], ["C", 0.0, 0.8333, 0.3699], ["C", 0.0, 0.3333, 0.3699], ["H", 0.1667, 0.6667, 0.3462], ["H", 0.3333, 0.0, 0.3462], ["H", 0.1667, 0.1667, 0.3462], ["H", 0.3333, 0.5, 0.3462], ["H", 0.5, 0.8333, 0.3462], ["H", 0.5, 0.3333, 0.3462], ["H", 0.6667, 0.6667, 0.3462], ["H", 0.8333, 0.0, 0.3462], ["H", 0.6667, 0.1667, 0.3462], ["H", 0.8333, 0.5, 0.3462], ["H", 0.0, 0.8333, 0.3462], ["H", 0.0, 0.3333, 0.3462], ["Si", 0.0023, 0.5013, 0.0002], ["Si", 0.1668, 0.8328, 0.9998], ["Si", 0.9975, 0.9975, 0.0014], ["Si", 0.1637, 0.3326, 0.0002], ["Si", 0.3315, 0.663, 0.9985], ["Si", 0.3277, 0.1677, 0.9976], ["Si", 0.4985, 0.4993, 0.9999], ["Si", 0.6674, 0.835, 0.0002], ["Si", 0.4975, 0.9982, 0.9986], ["Si", 0.6639, 0.3321, 0.9997], ["Si", 0.8317, 0.6656, 0.0011], ["Si", 0.8318, 0.1683, 0.0013], ["C", 0.1679, 0.667, 0.0136], ["C", 0.3326, 0.0018, 0.0125], ["C", 0.1629, 0.1657, 0.0137], ["C", 0.3315, 0.498, 0.0137], ["C", 0.4986, 0.8315, 0.0127], ["C", 0.4973, 0.3318, 0.0129], ["C", 0.6659, 0.6673, 0.014], ["C", 0.8323, 0.0013, 0.014], ["C", 0.6639, 0.1651, 0.0137], ["C", 0.8332, 0.4998, 0.0136], ["C", 0.9991, 0.8319, 0.0144], ["C", 0.9988, 0.3337, 0.0144], ["Si", 0.1671, 0.6666, 0.0554], ["Si", 0.3335, 0.0008, 0.0549], ["Si", 0.1663, 0.1667, 0.0556], ["Si", 0.3329, 0.4996, 0.0555], ["Si", 0.4993, 0.8326, 0.0551], ["Si", 0.4991, 0.3325, 0.0551], ["Si", 0.6663, 0.6667, 0.0558], ["Si", 0.833, 0.0004, 0.056], ["Si", 0.6657, 0.1662, 0.0556], ["Si", 0.8335, 0.5, 0.0556], ["Si", 0.0, 0.8329, 0.056], ["Si", 0.9999, 0.3335, 0.056], ["C", 0.1667, 0.5, 0.0696], ["C", 0.3333, 0.8333, 0.0696], ["C", 0.1667, 1.0, 0.0696], ["C", 0.3333, 0.3333, 0.0696], ["C", 0.5, 0.6667, 0.0696], ["C", 0.5, 0.1667, 0.0696], ["C", 0.6667, 0.5, 0.0696], ["C", 0.8333, 0.8333, 0.0696], ["C", 0.6667, 1.0, 0.0696], ["C", 0.8333, 0.3333, 0.0696], ["C", 0.0, 0.6667, 0.0696], ["C", 0.0, 0.1667, 0.0696], ["Si", 0.1667, 0.5, 0.1115], ["Si", 0.3333, 0.8333, 0.1115], ["Si", 0.1667, 1.0, 0.1115], ["Si", 0.3333, 0.3333, 0.1115], ["Si", 0.5, 0.6667, 0.1115], ["Si", 0.5, 0.1667, 0.1115], ["Si", 0.6667, 0.5, 0.1115], ["Si", 0.8333, 0.8333, 0.1115], ["Si", 0.6667, 1.0, 0.1115], ["Si", 0.8333, 0.3333, 0.1115], ["Si", 0.0, 0.6667, 0.1115], ["Si", 0.0, 0.1667, 0.1115], ["C", 0.1667, 0.6667, 0.1255], ["C", 0.3333, 0.0, 0.1255], ["C", 0.1667, 0.1667, 0.1255], ["C", 0.3333, 0.5, 0.1255], ["C", 0.5, 0.8333, 0.1255], ["C", 0.5, 0.3333, 0.1255], ["C", 0.6667, 0.6667, 0.1255], ["C", 0.8333, 0.0, 0.1255], ["C", 0.6667, 0.1667, 0.1255], ["C", 0.8333, 0.5, 0.1255], ["C", 0.0, 0.8333, 0.1255], ["C", 0.0, 0.3333, 0.1255], ["Si", 0.1667, 0.6667, 0.1673], ["Si", 0.3333, 0.0, 0.1673], ["Si", 0.1667, 0.1667, 0.1673], ["Si", 0.3333, 0.5, 0.1673], ["Si", 0.5, 0.8333, 0.1673], ["Si", 0.5, 0.3333, 0.1673], ["Si", 0.6667, 0.6667, 0.1673], ["Si", 0.8333, 0.0, 0.1673], ["Si", 0.6667, 0.1667, 0.1673], ["Si", 0.8333, 0.5, 0.1673], ["Si", 0.0, 0.8333, 0.1673], ["Si", 0.0, 0.3333, 0.1673], ["C", 1.0, 0.5, 0.1811], ["C", 0.1667, 0.8333, 0.1811], ["C", 0.0, 0.0, 0.1811], ["C", 0.1667, 0.3333, 0.1811], ["C", 0.3333, 0.6667, 0.1811], ["C", 0.3333, 0.1667, 0.1811], ["C", 0.5, 0.5, 0.1811], ["C", 0.6667, 0.8333, 0.1811], ["C", 0.5, 1.0, 0.1811], ["C", 0.6667, 0.3333, 0.1811], ["C", 0.8333, 0.6667, 0.1811], ["C", 0.8333, 0.1667, 0.1811], ["Si", 1.0, 0.5, 0.2231], ["Si", 0.1667, 0.8333, 0.2231], ["Si", 0.0, 0.0, 0.2231], ["Si", 0.1667, 0.3333, 0.2231], ["Si", 0.3333, 0.6667, 0.2231], ["Si", 0.3333, 0.1667, 0.2231], ["Si", 0.5, 0.5, 0.2231], ["Si", 0.6667, 0.8333, 0.2231], ["Si", 0.5, 1.0, 0.2231], ["Si", 0.6667, 0.3333, 0.2231], ["Si", 0.8333, 0.6667, 0.2231], ["Si", 0.8333, 0.1667, 0.2231], ["C", 0.1667, 0.6667, 0.237], ["C", 0.3333, 0.0, 0.237], ["C", 0.1667, 0.1667, 0.237], ["C", 0.3333, 0.5, 0.237], ["C", 0.5, 0.8333, 0.237], ["C", 0.5, 0.3333, 0.237], ["C", 0.6667, 0.6667, 0.237], ["C", 0.8333, 0.0, 0.237], ["C", 0.6667, 0.1667, 0.237], ["C", 0.8333, 0.5, 0.237], ["C", 0.0, 0.8333, 0.237], ["C", 0.0, 0.3333, 0.237], ["H", 0.1667, 0.6667, 0.2607], ["H", 0.3333, 0.0, 0.2607], ["H", 0.1667, 0.1667, 0.2607], ["H", 0.3333, 0.5, 0.2607], ["H", 0.5, 0.8333, 0.2607], ["H", 0.5, 0.3333, 0.2607], ["H", 0.6667, 0.6667, 0.2607], ["H", 0.8333, 0.0, 0.2607], ["H", 0.6667, 0.1667, 0.2607], ["H", 0.8333, 0.5, 0.2607], ["H", 0.0, 0.8333, 0.2607], ["H", 0.0, 0.3333, 0.2607], ["O", 0.1503, 0.8277, 0.8044], ["Ga", 0.2064, 0.2214, 0.9354], ["Ga", 0.5186, 0.1987, 0.7879], ["Sc", 0.9463, 0.1644, 0.8365], ["Ga", 0.6177, 0.811, 0.8917], ["O", 0.9662, 0.984, 0.8544], ["O", 0.5703, 0.5211, 0.8215], ["O", 0.6909, 0.3634, 0.7969], ["O", 0.3492, 0.8539, 0.7525], ["O", 0.002, 0.4956, 0.6432], ["O", 0.001, 0.1168, 0.9167], ["O", 0.354, 0.2101, 0.7942], ["O", 0.1753, 0.2533, 0.8464], ["Ga", 0.8213, 0.7082, 0.7275], ["Ga", 0.8226, 0.3478, 0.8237], ["O", 0.9307, 0.3299, 0.8571], ["Ga", 0.6688, 0.0077, 0.6705], ["O", 0.6971, 0.9946, 0.9127], ["Ga", 0.3963, 0.1516, 0.8821], ["Ga", 0.1927, 0.0255, 0.6703], ["O", 0.3081, 0.1741, 0.9621], ["Ga", 0.5001, 0.9501, 0.9256], ["O", 0.3322, 0.5017, 0.6923], ["O", 0.3267, 0.6531, 0.9625], ["O", 0.27, 0.9382, 0.6927], ["O", 0.6764, 0.6748, 0.6954], ["O", 0.1552, 0.8275, 0.9639], ["Ga", 0.8349, 0.3483, 0.9475], ["O", 0.6801, 0.0112, 0.7524], ["O", 0.696, 0.1694, 0.6942], ["Ga", 0.0019, 0.6642, 0.8268], ["Ga", 0.3241, 0.919, 0.8234], ["Ga", 0.5234, 0.3634, 0.731], ["O", 0.8299, 0.6747, 0.9636], ["O", 0.5075, 0.49, 0.6439], ["Sc", 0.7146, 0.1843, 0.8816], ["O", 0.4984, 0.9882, 0.6443], ["O", 0.349, 0.5603, 0.8568], ["O", 0.9766, 0.6933, 0.753], ["Ga", 0.9785, 0.4961, 0.8809], ["Ga", 0.2028, 0.2227, 0.7686], ["O", 0.9826, 0.9814, 0.9645], ["Ga", 0.6625, 0.4806, 0.6669], ["O", 0.5087, 0.0911, 0.9002], ["O", 0.8402, 0.5259, 0.8521], ["O", 0.6751, 0.3345, 0.9638], ["Ga", 0.2121, 0.5044, 0.9376], ["Ga", 0.3063, 0.5008, 0.7475], ["Ga", 0.2891, 0.6866, 0.874], ["O", 0.5426, 0.2103, 0.7465], ["O", 0.8148, 0.1671, 0.644], ["O", 0.1485, 0.5588, 0.9042], ["O", 0.1567, 0.3334, 0.9633], ["Sc", 0.1756, 0.7334, 0.7325], ["O", 0.6395, 0.2591, 0.8492], ["O", 0.4993, 0.9957, 0.9629], ["O", 0.164, 0.8275, 0.6422], ["Ga", 0.3408, 0.8395, 0.6691], ["Ga", 0.8357, 0.3271, 0.6707], ["O", 0.904, 0.2474, 0.8004], ["O", 0.0833, 0.053, 0.7925], ["Ga", 0.3101, 0.3848, 0.874], ["O", 0.8274, 0.6636, 0.643], ["O", 0.1774, 0.1741, 0.6906], ["O", 0.4079, 0.8439, 0.8472], ["O", 0.5082, 0.7685, 0.7996], ["Ga", 0.8426, 0.025, 0.9422], ["O", 0.5023, 0.03, 0.8034], ["Ga", 0.2196, 0.1335, 0.8251], ["Ga", 0.6574, 0.6599, 0.946], ["Ga", 0.6958, 0.1809, 0.7345], ["Ga", 0.8176, 0.8423, 0.8322], ["O", 0.6794, 0.3399, 0.6429], ["O", 0.0149, 0.1701, 0.7452], ["O", 0.2022, 0.3891, 0.7824], ["O", 0.8365, 0.01, 0.6918], ["O", 0.6957, 0.5242, 0.7445], ["O", 0.1146, 0.6605, 0.8576], ["Ga", 0.5025, 0.8369, 0.7611], ["Ga", 0.6314, 0.4319, 0.8469], ["O", 0.7326, 0.0609, 0.8517], ["Sc", 0.0001, 0.6655, 0.6702], ["O", 0.2765, 0.3961, 0.9135], ["O", 0.2337, 0.1211, 0.9021], ["O", 0.1918, 0.3551, 0.6439], ["O", 0.9852, 0.8232, 0.9074], ["Ga", 0.4888, 0.6287, 0.8273], ["O", 0.4652, 0.3468, 0.8727], ["O", 0.6886, 0.8425, 0.963], ["O", 0.836, 0.3638, 0.9079], ["O", 0.6405, 0.7833, 0.8512], ["O", 0.017, 0.9847, 0.6441], ["O", 0.295, 0.0449, 0.848], ["O", 0.7982, 0.9688, 0.8061], ["O", 0.3194, 0.668, 0.6437], ["Ga", 0.5041, 0.6775, 0.6993], ["O", 0.6785, 0.8509, 0.6436], ["O", 0.005, 0.4901, 0.9636], ["O", 0.328, 0.1731, 0.6442], ["O", 0.6675, 0.6894, 0.9074], ["O", 0.8563, 0.3503, 0.7485], ["O", 0.0094, 0.3412, 0.6889], ["O", 0.9603, 0.7952, 0.6965], ["Ga", 0.0052, 0.8259, 0.9462], ["O", 0.8341, 0.1728, 0.9637], ["Ga", 0.8522, 0.02, 0.7661], ["Ga", 0.026, 0.3925, 0.7728], ["Ga", 0.8244, 0.4908, 0.7673], ["Sc", 0.836, 0.848, 0.6695], ["O", 0.8685, 0.8604, 0.7546], ["Ga", 0.0087, 0.1756, 0.7022], ["Ga", 0.3379, 0.3417, 0.6703], ["O", 0.9664, 0.5156, 0.7988], ["O", 0.8824, 0.7388, 0.8122], ["O", 0.504, 0.3602, 0.6911], ["O", 0.8244, 0.4885, 0.6875], ["O", 0.4799, 0.671, 0.7411], ["O", 0.5056, 0.8463, 0.6901], ["Ga", 0.5962, 0.936, 0.8252], ["Ga", 0.0403, 0.9981, 0.8917], ["O", 0.4353, 0.7809, 0.9036], ["Ga", 0.0053, 0.8481, 0.7808], ["Ga", 0.1748, 0.4989, 0.6697], ["O", 0.1739, 0.6599, 0.6895], ["O", 0.3484, 0.3479, 0.7422], ["O", 0.5077, 0.5115, 0.964], ["O", 0.1561, 0.541, 0.7458]]}, "definitions": "The barrier for holes is the channel's valence edge less the insulator's, and that for electrons is the insulator's conduction edge less the channel's. By our own rule, the glass's valence edge passes over one filled level for every 20 anions, which in oxides usually puts it 0.2 to 0.7 eV under the highest, and with nitrogen can put it further. Its conduction edge passes over up to as many empty levels that are spread over fewer than ten atoms.", "run_times": ["r²SCAN and HSE06 on the channel's crystal (8 atoms): 8 s on 16 vCPUs (Intel Xeon).", "melt, quench and vibrations of the glass with PET-MAD, 6 runs (125 atoms): 2,678 to 3,683 s each on 4 vCPUs (AMD EPYC).", "r²SCAN relaxation of the glass in the DFT code, 6 runs (125 atoms): 161 to 437 s each on 16 vCPUs (AMD EPYC, Intel Xeon).", "levels of the glass in the DFT code, once with HSE06 and twice with dielectric-dependent PBE0, 6 runs (125 atoms): 468 to 979 s each on 16 vCPUs (AMD EPYC, Intel Xeon).", "melt and quench of the insulator on the channel with PET-MAD, 10 runs (295 atoms): 1,251 to 1,801 s each on 16 vCPUs (AMD EPYC, Intel Xeon).", "r²SCAN relaxation of the stack in the DFT code, 10 runs (391 atoms): 218 to 850 s each on 16 vCPUs (Intel Xeon)."]}